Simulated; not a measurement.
{"material": "FeB₄ on AlN(10-10)", "family": "contacts to nitride semiconductors", "design": {"semiconductor": "AlN", "face": "(10-10)", "contact": "FeB4"}, "name": "FeB₄ on AlN(10-10)", "semiconductor": "AlN", "semiconductor_face": "(10-10)", "contact": "FeB4", "contact_structure": "relaxed from COD 1512396", "contact_space_group": "Pnnm", "spin": "none, so any magnetic order is left out", "terminating_element": null, "segregated_element": null, "method": "Periodic cells of alternating semiconductor and contact, each with two interfaces and its own orientation of the contact, which takes the strain. The learned potential PET-MAD chose each cell's endings and arrangement. Our DFT code then relaxed all but the semiconductor's middle in r²SCAN (PAW, 480 eV). A barrier joins r²SCAN's Fermi level to the bulk's HSE06 band edges through the electrostatic potential in that middle, with spin–orbit coupling in the valence edge. It and the interface energy are means of the cell's two interfaces. The interface energy is against the bulk semiconductor and the strained contact, whose strain energy is the learned potential's, at the chemical potentials given, which are in the middle of any range that is left free, and against the pure element for any added atoms. That with no reservoir has each cell at the potentials that favour it least, of those that the two crystals allow. A relaxation has settled once its forces are under 0.12 eV/Å and the next step promises under 0.03 eV, or once they are under 0.35 eV/Å and two steps have gained under 0.03 eV.", "check_against_measurements": {"summary": "This method failed its comparison with measurements on such contacts. Against published electron barriers of 13 contacts on GaN and AlN, it was 1.16 eV off (root mean square), though studies of n-type and p-type layers differ by more than that among themselves. Within one study, the difference between two contacts was 1.00 eV off, which is worse than the 0.42 eV of predicting none. AlGaN₂, BN, most compounds and interface energies are unchecked. That comparison came before the search was made to favour stoichiometric faces, and a rerun of most of its cases was still worse than predicting none. The calculated gaps of GaN and AlN are 3.15 and 5.61 eV, against a measured 3.43 (Liu et al., MRS Proceedings) and 6.02 (Physical Review B 82, 075208, 2010). So these values are this method's, and aren't known to be a real contact's.", "properties": {}}, "notes": ["with one cell, the barrier is that of the arrangement found, and another search could give a different one", "every interface is clean and at 0 K; the search lets the outer 3 to 4 Å of each crystal mix, which for a reactive metal can take up most or all of the contact, as that may be only 11 Å thick", "the search is short and can miss the lowest arrangement, and the barriers have no image lowering or band bending", "the k-mesh is shifted to leave out the zone's centre, so states at a band's very edge aren't sampled; a negative barrier means that the Fermi level lies in the band, and its size is rough", "VASP supplied the band edges' small steps from the k-mesh to the true extrema, and the spin–orbit shift", "in choosing the cells, any more or less N than a stoichiometric face has was priced at whichever end of the semiconductor's range of chemical potentials favours it least"], "electron_barrier_eV": 2.74, "hole_barrier_eV": 2.87, "hse06_band_gap_eV": 5.61, "interface_energy_J_per_m2": 2.16, "interface_energy_with_no_reservoir_J_per_m2": 2.32, "values_are": "means over the cells", "cells_without_a_result": 0, "barrier_standard_error_eV": 0.27, "barrier_standard_error_is": "from the 0.27 eV by which such a contact's cells usually scatter", "chemical_potentials_against_the_elements_eV": {"Al": -1.63, "N": -1.63, "Fe": -0.23, "B": -0.06}, "cells": [{"contact_face": "(100)", "contact_strains_percent": [2.8, -4.5], "area_angstrom2": 30.9, "formula": "Al36B49Fe15N36", "electron_barrier_eV": 2.74, "hole_barrier_eV": 2.87, "interface_energy_J_per_m2": 2.16, "rough_electron_barriers_at_the_semiconductors_upper_and_lower_faces_from_the_field_in_its_middle_eV": [2.96, 2.52], "k_mesh": [6, 6, 1], "largest_force_eV_per_angstrom": 0.095, "relaxation_settled": true, "thickest_mixed_layer_angstrom": 0.0, "contact_atoms": 64, "contact_atoms_over_3.6_angstrom_from_the_semiconductors": 45, "structure_from_the_learned_potential": {"lattice_angstrom": [[3.106, 4.974, 0.0], [-3.106, 4.974, 0.0], [-1.326, 1.908, 39.697]], "species": ["Fe", "Fe", "B", "B", "B", "B", "B", "B", "B", "B", "Fe", "Fe", "B", "Al", "N", "N", "Al", "N", "Al", "N", "Al", "Al", "N", "N", "Al", "N", "N", "Al", "Al", "Al", "N", "Al", "N", "Al", "N", "Al", "N", "Al", "N", "Al", "N", "Al", "N", "Al", "N", "Al", "N", "Al", "N", "Al", "N", "Al", "N", "Al", "N", "Al", "N", "Al", "N", "Al", "N", "Al", "N", "Al", "N", "Al", "N", "Al", "N", "Al", "Al", "N", "N", "Al", "N", "N", "Al", "N", "Al", "Al", "N", "N", "N", "Al", "Al", "Fe", "Fe", "Fe", "B", "B", "B", "B", "B", "B", "B", "B", "Fe", "Fe", "B", "B", "B", "B", "B", "B", "B", "B", "Fe", "Fe", "B", "B", "B", "B", "B", "B", "B", "B", "Fe", "Fe", "B", "B", "B", "B", "B", "B", "B", "B", "Fe", "Fe", "B", "B", "B", "B", "B", "B", "B", "B"], "cartesian_positions_angstrom": [[-0.142, 3.552, -15.285], [1.403, 6.015, -15.247], [-1.488, 7.579, -14.484], [-3.06, 5.058, -14.488], [-0.005, 6.781, -14.022], [-1.584, 4.273, -14.022], [-0.055, 1.808, -14.029], [1.502, 4.329, -13.892], [-1.476, 2.568, -13.704], [0.027, 5.067, -13.68], [-1.672, 6.014, -13.096], [-0.1, 8.457, -13.054], [-0.065, 2.223, -12.405], [0.007, 4.96, -11.338], [-0.032, 3.033, -11.21], [-0.002, 8.156, -11.131], [-3.074, 5.034, -11.11], [1.509, 5.58, -10.365], [-1.514, 7.469, -10.311], [-1.482, 5.58, -10.296], [1.488, 7.47, -10.294], [1.538, 4.982, -8.52], [1.544, 3.089, -8.534], [-1.553, 3.076, -8.521], [-1.534, 4.97, -8.487], [-0.002, 0.594, -7.646], [0.005, 5.579, -7.617], [0.001, 2.492, -7.62], [-0.007, 7.478, -7.612], [0.003, 4.984, -5.816], [0.0, 3.084, -5.838], [-0.002, 0.015, -5.825], [-0.001, 8.065, -5.835], [-1.553, 2.501, -4.931], [1.553, 5.576, -4.931], [1.553, 2.501, -4.931], [-1.553, 5.576, -4.931], [1.553, 4.988, -3.138], [1.553, 3.089, -3.138], [-1.553, 4.988, -3.138], [-1.553, 3.089, -3.138], [0.0, 2.501, -2.242], [0.0, 0.602, -2.242], [0.0, 7.475, -2.242], [0.0, 5.576, -2.242], [0.0, 0.014, -0.448], [0.0, 8.062, -0.448], [0.0, 4.988, -0.448], [0.0, 3.089, -0.448], [1.553, 2.501, 0.448], [-1.553, 5.576, 0.448], [-1.553, 2.501, 0.448], [1.553, 5.576, 0.448], [-1.553, 4.988, 2.242], [-1.553, 3.089, 2.242], [1.553, 4.988, 2.242], [1.553, 3.089, 2.242], [0.0, 7.475, 3.138], [0.0, 5.576, 3.138], [0.0, 2.501, 3.138], [0.0, 0.602, 3.138], [0.0, 4.988, 4.931], [0.0, 3.089, 4.931], [0.0, 0.014, 4.931], [0.0, 8.062, 4.931], [-1.555, 2.502, 5.823], [1.552, 5.577, 5.83], [1.556, 2.5, 5.823], [-1.553, 5.577, 5.834], [1.55, 4.986, 7.612], [-1.55, 4.991, 7.62], [-1.555, 3.09, 7.631], [1.559, 3.084, 7.633], [0.0, 2.483, 8.487], [0.006, 5.583, 8.516], [-0.007, 0.588, 8.516], [0.005, 7.473, 8.524], [-0.001, 3.125, 10.286], [0.008, 5.007, 10.308], [-0.008, 9.961, 10.317], [0.012, 8.073, 10.389], [-1.556, 5.627, 11.069], [1.551, 5.6, 11.161], [-1.578, 7.471, 11.167], [1.592, 7.452, 11.181], [-1.655, 5.559, 12.972], [1.679, 5.453, 13.13], [0.061, 2.92, 13.271], [-1.583, 3.821, 13.928], [0.008, 6.339, 13.93], [-1.441, 7.207, 14.026], [0.031, 9.588, 14.07], [-0.01, 4.656, 14.082], [1.587, 7.098, 14.159], [1.508, 3.899, 14.556], [0.019, 1.364, 14.51], [0.141, 7.907, 15.333], [-1.39, 5.441, 15.426], [0.287, 4.499, 16.109], [1.794, 7.001, 16.161], [0.159, 1.264, 16.366], [1.738, 3.747, 16.391], [0.186, 6.224, 16.541], [-1.365, 3.748, 16.531], [-1.292, 6.998, 16.913], [0.265, 9.493, 16.908], [1.648, 5.447, 17.64], [0.089, 2.957, 17.634], [-0.075, 6.391, 18.372], [-1.631, 3.9, 18.367], [-1.546, 7.154, 18.738], [0.007, 9.639, 18.741], [0.014, 4.664, 18.798], [1.571, 7.152, 18.804], [-0.07, 1.409, 19.198], [1.48, 3.896, 19.198], [-1.446, 5.441, 19.91], [0.106, 7.926, 19.91], [0.282, 4.495, 20.634], [1.837, 6.982, 20.636], [0.199, 1.24, 21.031], [1.752, 3.728, 21.028], [0.199, 6.215, 21.091], [-1.354, 3.729, 21.089], [-1.271, 6.981, 21.466], [0.282, 9.466, 21.469], [1.669, 5.434, 22.188], [0.113, 2.951, 22.191], [-0.069, 6.374, 22.91], [-1.622, 3.889, 22.91], [-1.538, 7.152, 23.307], [0.021, 9.632, 23.314], [0.028, 4.654, 23.406], [1.574, 7.139, 23.399], [-0.076, 1.409, 23.744], [1.49, 3.895, 23.742]]}, "structure_relaxed_in_r2scan": {"lattice_angstrom": [[3.106, 4.974, 0.0], [-3.106, 4.974, 0.0], [-1.297, 1.895, 39.692]], "species": ["Fe", "Fe", "B", "B", "B", "B", "B", "B", "B", "B", "Fe", "Fe", "B", "Al", "N", "N", "Al", "N", "Al", "N", "Al", "Al", "N", "N", "Al", "N", "N", "Al", "Al", "Al", "N", "Al", "N", "Al", "N", "Al", "N", "Al", "N", "Al", "N", "Al", "N", "Al", "N", "Al", "N", "Al", "N", "Al", "N", "Al", "N", "Al", "N", "Al", "N", "Al", "N", "Al", "N", "Al", "N", "Al", "N", "Al", "N", "Al", "N", "Al", "Al", "N", "N", "Al", "N", "N", "Al", "N", "Al", "Al", "N", "N", "N", "Al", "Al", "Fe", "Fe", "Fe", "B", "B", "B", "B", "B", "B", "B", "B", "Fe", "Fe", "B", "B", "B", "B", "B", "B", "B", "B", "Fe", "Fe", "B", "B", "B", "B", "B", "B", "B", "B", "Fe", "Fe", "B", "B", "B", "B", "B", "B", "B", "B", "Fe", "Fe", "B", "B", "B", "B", "B", "B", "B", "B"], "cartesian_positions_angstrom": [[-0.166, 3.563, -15.319], [1.395, 6.044, -15.302], [-1.51, 7.613, -14.501], [-3.086, 5.09, -14.501], [-0.017, 6.799, -14.044], [-1.598, 4.284, -14.039], [-0.096, 1.853, -14.044], [1.472, 4.365, -13.924], [-1.513, 2.595, -13.778], [0.007, 5.091, -13.71], [-1.695, 6.026, -13.205], [-0.124, 8.492, -13.115], [-0.014, 2.238, -12.404], [-0.016, 4.98, -11.343], [-0.033, 3.042, -11.214], [-0.007, 8.176, -11.14], [-3.054, 5.059, -11.147], [1.512, 5.595, -10.367], [-1.51, 7.475, -10.328], [-1.481, 5.592, -10.26], [1.478, 7.483, -10.309], [1.54, 4.993, -8.544], [1.545, 3.099, -8.53], [-1.55, 3.082, -8.516], [-1.533, 4.979, -8.494], [-0.003, 0.598, -7.639], [0.01, 5.582, -7.611], [0.003, 2.496, -7.627], [-0.007, 7.481, -7.62], [0.004, 4.986, -5.824], [0.0, 3.086, -5.831], [-0.003, 0.017, -5.833], [-0.001, 8.067, -5.829], [-1.553, 2.501, -4.931], [1.553, 5.576, -4.931], [1.553, 2.501, -4.931], [-1.553, 5.576, -4.931], [1.553, 4.988, -3.138], [1.553, 3.089, -3.138], [-1.553, 4.988, -3.138], [-1.553, 3.089, -3.138], [0.0, 2.501, -2.242], [0.0, 0.602, -2.242], [0.0, 7.475, -2.242], [0.0, 5.576, -2.242], [0.0, 0.014, -0.448], [0.0, 8.062, -0.448], [0.0, 4.988, -0.448], [0.0, 3.089, -0.448], [1.553, 2.501, 0.448], [-1.553, 5.576, 0.448], [-1.553, 2.501, 0.448], [1.553, 5.576, 0.448], [-1.553, 4.988, 2.242], [-1.553, 3.089, 2.242], [1.553, 4.988, 2.242], [1.553, 3.089, 2.242], [0.0, 7.475, 3.138], [0.0, 5.576, 3.138], [0.0, 2.501, 3.138], [0.0, 0.602, 3.138], [0.0, 4.988, 4.931], [0.0, 3.089, 4.931], [0.0, 0.014, 4.931], [0.0, 8.062, 4.931], [-1.557, 2.5, 5.83], [1.552, 5.576, 5.824], [1.556, 2.499, 5.831], [-1.553, 5.575, 5.826], [1.545, 4.988, 7.619], [-1.554, 4.991, 7.625], [-1.561, 3.091, 7.625], [1.556, 3.087, 7.628], [-0.005, 2.487, 8.494], [-0.001, 5.59, 8.506], [-0.01, 0.591, 8.509], [0.0, 7.479, 8.544], [-0.01, 3.131, 10.261], [-0.002, 5.008, 10.312], [-0.014, 9.96, 10.325], [0.008, 8.073, 10.39], [-1.566, 5.637, 11.07], [1.544, 5.603, 11.145], [-1.601, 7.487, 11.184], [1.604, 7.457, 11.204], [-1.649, 5.54, 12.977], [1.677, 5.45, 13.126], [0.052, 2.929, 13.325], [-1.585, 3.834, 13.961], [0.009, 6.354, 13.87], [-1.446, 7.186, 14.017], [0.025, 9.572, 14.033], [-0.009, 4.678, 14.077], [1.572, 7.107, 14.136], [1.514, 3.887, 14.542], [-0.006, 1.358, 14.543], [0.122, 7.87, 15.363], [-1.34, 5.486, 15.451], [0.3, 4.504, 16.112], [1.822, 6.985, 16.163], [0.175, 1.254, 16.358], [1.748, 3.763, 16.373], [0.209, 6.219, 16.545], [-1.35, 3.749, 16.479], [-1.284, 7.008, 16.888], [0.275, 9.488, 16.866], [1.67, 5.447, 17.655], [0.104, 2.959, 17.632], [-0.038, 6.389, 18.392], [-1.596, 3.9, 18.363], [-1.518, 7.152, 18.702], [0.037, 9.631, 18.702], [0.032, 4.66, 18.788], [1.592, 7.154, 18.796], [-0.04, 1.406, 19.144], [1.509, 3.895, 19.15], [-1.43, 5.446, 19.888], [0.124, 7.932, 19.892], [0.286, 4.508, 20.636], [1.84, 6.998, 20.639], [0.211, 1.251, 20.994], [1.763, 3.738, 20.994], [0.207, 6.229, 21.084], [-1.346, 3.744, 21.085], [-1.266, 6.989, 21.418], [0.285, 9.475, 21.416], [1.688, 5.441, 22.127], [0.132, 2.957, 22.137], [-0.039, 6.373, 22.914], [-1.595, 3.888, 22.909], [-1.522, 7.156, 23.288], [0.034, 9.642, 23.286], [0.045, 4.66, 23.395], [1.59, 7.131, 23.388], [-0.043, 1.42, 23.669], [1.516, 3.908, 23.674]]}}], "notes_on_the_results": {"notes": ["the search could add or remove atoms at the chemical potentials given, as if from a reservoir, and the interface energy includes what that gained; had the two crystals been their only source, with pure elements left over, the same cells would give 2.32 J/m², or less if those elements reacted in turn"]}, "run_times": ["structure search with the learned potential PET-MAD, 3 runs (135 to 206 atoms): 679 to 953 s each on 16 vCPUs (AMD EPYC).", "r²SCAN relaxation in our DFT code (136 atoms): 276 s on 16 vCPUs (Intel Xeon).", "r²SCAN single point in our DFT code (136 atoms): 974 s on 16 vCPUs (Intel Xeon)."]}